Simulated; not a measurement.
{"formula": "Ba4SiAs4", "space_group": "P-43n", "property": "lattice thermal conductivity", "of": {"temperature_K": 600}, "method": {"name": "the phonons' Boltzmann equation with three-phonon, four-phonon and isotope scattering, and wave-like tunnelling between branches, on forces from r²SCAN+rVV10", "program": "The DFT code, phono3py 4.13 and FourPhonon 1.3, with our own scripts for the force constants", "known_error": "In our test of r²SCAN near 300 K on 7 crystals with such strongly damped phonons, it was typically a factor of 1.4 from the measured value, and mostly too low."}, "notes": ["The conductivity is a mean over directions, for the perfect lattice as it is at 0 K, whether or not that survives to this temperature.", "The force constants were fitted to the forces in 20 randomly displaced supercells, with Born charges found by perturbation theory with r²SCAN.", "The strongest bonds set the cubic forces' share, which says little of a loosely held atom.", "The carriers' medians are weighted by the heat that each mode carries, and that of the free path needn't be the product of the other two. These medians follow whichever modes still carry the heat, so more scattering can raise them.", "Branches are counted from the lowest at each wavevector.", "The phonons' mesh has 125 wavevectors, and a listed mode's share of the heat is that of all its equivalent wavevectors together. The modes nearest Γ also stand for the longer waves that the mesh misses, so their shares, and those of the lowest frequencies, depend on the mesh.", "Tunnelling between branches is in the conductivity, and is left out of the shares of the heat and of the medians.", "An element's sites are numbered in the order in which the structure lists them.", "Wavevectors q are in the reciprocal axes of the conventional cell.", "The remaining notes are on the crystal's structure and ground state.", "The gap in r²SCAN+rVV10 is typically 20 to 30% too narrow, by our tests."], "caution": "Some of these results are doubtful; see the notes after them.", "structure": {"cell": {"a": 13.325}, "sites": [["Ba", "8e", 0.145, 0.145, 0.145], ["Ba", "24i", 0.0949, 0.3551, 0.8678], ["Si", "2a", 0, 0, 0], ["Si", "6c", 0.25, 0.5, 0], ["As", "8e", 0.3961, 0.3961, 0.3961], ["As", "24i", 0.1029, 0.3483, 0.6115]], "relaxed_in": "r²SCAN+rVV10", "starting_structure": "a measured one from the Crystallography Open Database"}, "values": {"conductivity_W_per_m_K": 0.82, "isotopically_pure_conductivity_W_per_m_K": 0.82, "conductivity_in_100_nm_grains_W_per_m_K": 0.65, "frequency_below_which_heat_is_carried_in_100_nm_grains_cm-1": {"50%": 26, "90%": 55}, "percent_of_heat_by_the_lowest_three_branches_in_100_nm_grains": 67, "lattice_thermal_diffusivity_mm2_per_s": 0.66, "isochoric_heat_capacity_MJ_per_m3_K": 1.25, "heat_carriers": {"median_free_path_nm": 35, "median_speed_km_per_s": 1.9, "median_lifetime_ps": 14, "percent_of_heat_capacity_that_carries_half_the_heat": 0.34}, "frequency_below_which_heat_is_carried_cm-1": {"50%": 23, "90%": 47}, "percent_of_heat_by_frequency_cm-1": {"0 to 10": 16, "10 to 20": 19, "20 to 30": 35, "30 to 40": 14, "40 to 50": 8, "50 to 60": 3, "60 to 70": 1, "over 70": 5}, "percent_of_heat_by_branch": {"1": 30, "2": 23, "3": 23, "4": 4, "5": 3, "6": 3, "7 to 216": 14}, "modes_that_carry_the_most_heat": [{"branch": 3, "at": "q = (1/5, 1/5, 0)", "equivalent_wavevectors": 12, "frequency_cm-1": 26, "speed_km_per_s": 3.6, "lifetime_ps": 14, "percent_of_heat": 8.6}, {"branch": 1, "at": "q = (1/5, 1/5, 0)", "equivalent_wavevectors": 12, "frequency_cm-1": 13, "speed_km_per_s": 1.9, "lifetime_ps": 48, "percent_of_heat": 8.1}, {"branch": 3, "at": "q = (1/5, 0, 0)", "equivalent_wavevectors": 6, "frequency_cm-1": 20, "speed_km_per_s": 4.0, "lifetime_ps": 18, "percent_of_heat": 8.1}, {"branch": 1, "at": "q = (1/5, 0, 0)", "equivalent_wavevectors": 6, "frequency_cm-1": 9, "speed_km_per_s": 1.9, "lifetime_ps": 81, "percent_of_heat": 7.8}, {"branch": 2, "at": "q = (1/5, 0, 0)", "equivalent_wavevectors": 6, "frequency_cm-1": 9, "speed_km_per_s": 1.9, "lifetime_ps": 81, "percent_of_heat": 7.8}, {"branch": 1, "at": "q = (2/5, 1/5, 0)", "equivalent_wavevectors": 24, "frequency_cm-1": 21, "speed_km_per_s": 1.8, "lifetime_ps": 20, "percent_of_heat": 4.9}, {"branch": 2, "at": "q = (1/5, 1/5, 0)", "equivalent_wavevectors": 12, "frequency_cm-1": 18, "speed_km_per_s": 2.4, "lifetime_ps": 15, "percent_of_heat": 4.2}, {"branch": 2, "at": "q = (2/5, 1/5, 0)", "equivalent_wavevectors": 24, "frequency_cm-1": 25, "speed_km_per_s": 2.4, "lifetime_ps": 9.3, "percent_of_heat": 4.0}], "heat_capacity_weighted_anharmonic_linewidth_percent_of_frequency": 4.5, "cubic_forces_at_classical_thermal_displacements_percent_of_harmonic": 29, "four_phonon_percent_of_heat_carrying_phonons_scattering": 5, "tunnelling_percent_of_conductivity": 33}, "ground_state": {"method": "r²SCAN+rVV10", "program": "dft", "energy_above_hull_meV_per_atom": 0, "magnetic_order": "none"}, "notes_on_the_results": {"notes": ["The conductivity would be 4% higher without four-phonon scattering, and unchanged in the relaxation-time approximation.", "Our own correction for the longest sound waves, which phono3py's mesh samples poorly, gives 13% of the conductivity.", "The grains' walls are taken to scatter every phonon. The conductivity in grains includes 0.27 W/(m K) of tunnelling, which was calculated again with the walls' scattering added to the modes' widths.", "Tunnelling isn't calculated again for the mean values without four-phonon scattering and with one isotope of each element, but is held at 0.28 W/(m K).", "By the fitted force constants, the lowest optical mode at Γ is 35 cm⁻¹, with 60% of its kinetic energy on Ba (57% on Ba2) and 37% on As (35% on As2); and the lowest mode of the waves that double the cell, at X, is 22 cm⁻¹, moving the atoms mostly across the wavevector, with 63% of its kinetic energy on Ba (47% on Ba2 and 16% on Ba1) and 34% on As (27% on As2). Under 40 cm⁻¹ the fit can be off by tens of cm⁻¹, and can hide a weak instability. A mode can be low because its atoms are heavy, so these shares needn't show which atom is held most loosely.", "At 600 K its phonons are strongly damped. Heat then also shifts their frequencies, which is left out, and can change the value by a third or more.", "A separate calculation of its harmonic spectrum, by frozen waves, found no imaginary mode at its own wavevectors."]}, "run_times": {"this_property": ["Drawing of randomly displaced supercells: 3 s on 4 vCPUs (AMD EPYC).", "r²SCAN+rVV10 single point, 24 runs: from 48 s (216 atoms, 1 k-point) to 12 min (360 atoms, 2 k-points) on 16 vCPUs, summing to 92 min.", "r²SCAN DFPT permittivity and Born charges with their ground state (72 atoms, 3×3×3 k-mesh, further k-points of its own for the field's response): 2.9 min on 16 vCPUs (AMD EPYC).", "phono3py and FourPhonon, phonon Boltzmann transport with three-phonon scattering and randomly sampled four-phonon processes, after a fit of force constants to given forces (72 atoms, 125 three-phonon q-points): 13 min on 16 vCPUs (Intel Xeon).", "Together these used 29 vCPU-hours."]}}